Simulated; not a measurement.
{"formula": "FeTeCl7", "space_group": "P1", "property": "Bader charges", "method": {"name": "r²SCAN+U+rVV10 (U = 2.5 eV on Fe), with Bader's analysis of the density", "program": "our DFT code", "known_error": "In our tests on over 100 crystals, our DFT code's and VASP's mean charges of an element differed by 0.01 e in the median, and by about 0.3 e at most, in perchlorates, where our DFT code's match a calculation with all the electrons."}, "notes": ["Sites are numbered by element in the order of the structure's list, and are given only where an element's atoms differ by 0.05 e or more.", "A Bader charge is not an oxidation state: in a salt it's usually smaller, and in an alloy it also counts how the atoms share the space.", "Our own script averages the atoms' charges, and gives any maximum of the density on a bond between two like atoms of a non-metal or metalloid to those atoms.", "The values leave out spin–orbit coupling.", "The remaining notes are on the crystal's structure and ground state.", "In our tests on five chlorides and bromides, the gap in r²SCAN with a U was up to 1.5 eV too narrow.", "r²SCAN+U+rVV10 can choose the wrong magnetic order, or give one to a crystal that really has none."], "values": {"mean_charges_e": {"Fe": 1.61, "Te": 1.88, "Cl": -0.5}, "charges_of_unlike_sites_e": {"Cl1": -0.57, "Cl2": -0.58, "Cl3": -0.41, "Cl4": -0.53, "Cl5": -0.57, "Cl6": -0.42, "Cl7": -0.41, "Cl8": -0.42, "Cl9": -0.58, "Cl10": -0.41, "Cl11": -0.57, "Cl12": -0.41, "Cl13": -0.52, "Cl14": -0.58}, "mean_basin_volumes_Å3": {"Fe": 11.4, "Te": 18.7, "Cl": 31.8}}, "structure": {"cell": {"a": 6.449, "b": 8.289, "c": 9.815, "alpha": 85.28, "beta": 77.41, "gamma": 82.4}, "sites": [["Fe", "1a", 0, 0, 0], ["Fe", "1a", 0.2566, 0.4247, 0.4519], ["Te", "1a", 0.4471, 0.3824, 0.9737], ["Te", "1a", 0.6939, 0.8104, 0.4305], ["Cl", "1a", 0.0522, 0.6413, 0.5495], ["Cl", "1a", 0.1559, 0.3737, 0.258], ["Cl", "1a", 0.1544, 0.505, 0.8849], ["Cl", "1a", 0.2255, 0.2166, 0.5987], ["Cl", "1a", 0.3394, 0.0535, 0.9458], ["Cl", "1a", 0.4218, 0.9254, 0.3173], ["Cl", "1a", 0.4807, 0.7998, 0.6539], ["Cl", "1a", 0.5603, 0.6264, 0.0148], ["Cl", "1a", 0.5954, 0.4788, 0.3931], ["Cl", "1a", 0.6764, 0.3549, 0.7568], ["Cl", "1a", 0.7948, 0.2138, 0.1007], ["Cl", "1a", 0.8185, 0.054, 0.4572], ["Cl", "1a", 0.9011, 0.9268, 0.8212], ["Cl", "1a", 0.9942, 0.7914, 0.1598]], "relaxed_in": "r²SCAN+U+rVV10 (U = 2.5 eV on Fe)", "starting_structure": "a measured one from the Crystallography Open Database"}, "ground_state": {"method": "r²SCAN+U+rVV10", "program": "our DFT code", "energy_above_hull_meV_per_atom": 18, "magnetic_order": "ferrimagnetic"}, "notes_on_the_results": {"notes": ["The remaining notes are on the crystal's structure and ground state.", "Its opposed Fe moments are equal, as in an antiferromagnet, and it counts as ferrimagnetic only because no symmetry relates their sites."]}, "run_times": {"this_property": ["Our DFT code, r²SCAN+U+rVV10 single point with Bader charges (18 atoms, 96 k-points, spin-polarised): 1.9 min on 16 vCPUs (AMD EPYC)."]}}